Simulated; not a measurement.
{"formula": "ScPSe2S2", "space_group": "P-1", "property": "band gap under pressure", "method": {"name": "r²SCAN+rVV10, from cells of slightly less and more volume with the shape and atoms relaxed, at 0 K", "program": "dft", "known_error": "In our tests of r²SCAN on nine mostly stiff crystals without moments, the gap's dE/d ln V was on average 1.0 eV from the measured one and its dE/dP 7 meV per GPa, though a soft crystal's error per GPa can be many times that."}, "notes": ["Its molecules, chains or layers are only weakly bound to one another, so the modulus, and any slope per GPa, is rough.", "The remaining notes are on the crystal's structure and ground state.", "The gap in r²SCAN+rVV10 is typically 20 to 30% too narrow, by our tests."], "values": {"gap_slope_with_pressure_meV_per_GPa": -89.9, "gap_slope_with_log_volume_eV": 1.8, "least_direct_gap_slope_with_log_volume_eV": 2.06, "hydrostatic_bulk_modulus_GPa": 20.0}, "structure": {"cell": {"a": 6.354, "b": 6.606, "c": 6.871, "alpha": 86.88, "beta": 89.64, "gamma": 80.6}, "sites": [["Sc", "2i", 0.2081, 0.19, 0.062], ["P", "2i", 0.3057, 0.769, 0.8077], ["Se", "2i", 0.1092, 0.5264, 0.7731], ["Se", "2i", 0.4174, 0.2622, 0.3793], ["S", "2i", 0.0745, 0.0243, 0.7521], ["S", "2i", 0.406, 0.7862, 0.09]], "relaxed_in": "r²SCAN+rVV10", "starting_structure": "a calculated one from the Open Quantum Materials Database"}, "ground_state": {"method": "r²SCAN+rVV10", "program": "dft", "energy_above_hull_meV_per_atom": 5, "band_gap_eV": 1.47, "magnetic_order": "none"}, "notes_on_the_results": {"notes": ["With 2% less and more volume (steps of 0.02 in ln V), and the shape and atoms relaxed, the pressure changes by +0.44 and −0.36 GPa, which is a bulk modulus of 20.0 GPa. Each 1% of volume changes a by 0.13%, b by 0.17% and c by 0.68%, and the angles too.", "The r²SCAN+rVV10 gap changes by −36 meV when squeezed and by +36 meV when stretched, so dE/d ln V is 1.80 eV and dE/dP is −89.9 meV per GPa.", "The least direct gap changes by −41 meV when squeezed and by +41 meV when stretched, so its dE/d ln V is 2.06 eV and its dE/dP is −102.6 meV per GPa."]}, "run_times": {"this_property": ["r²SCAN+rVV10 relaxation in a fixed cell, 11 runs (12 atoms, 144 k-points): from 13 s (4 steps) to 56 s (6 steps) on 16 vCPUs, summing to 6.7 min.", "r²SCAN+rVV10 single point with band energies, 3 runs (12 atoms, 36 k-points): from 11 s (bands at 90 k-points) to 21 s (bands at 87 k-points) on 16 vCPUs (Intel Xeon), summing to 44 s.", "Together these used 2.0 vCPU-hours."]}}